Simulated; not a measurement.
{"formula": "CsKPtH2", "space_group": "R3m", "property": "effective masses", "method": {"name": "r²SCAN+rVV10 without spin–orbit coupling or phonons, as the bare bands' conductivity masses, averaged over each edge's carriers at 300 K", "program": "The DFT code and BoltzTraP2 26.3.1", "known_error": "We have no test on bands as narrow as its holes', whose masses depend strongly on the functional, and whose real carriers often hop as small polarons, while in our tests the electrons' masses of 12 semiconductors were 8% off HSE06's."}, "notes": ["A carrier's mass is the harmonic mean over directions.", "The distance to the next band is the least at one k-point, among the states within 0.1 eV of the edge.", "Spin–orbit coupling on its heavy atoms can change the masses markedly.", "Values are capped at 50 mₑ. A heavier mass is only rough, and the interpolation's noise can make it far too light.", "Coordinates of k are in the reciprocal axes of the conventional cell.", "The remaining notes are on the crystal's structure and ground state.", "The gap in r²SCAN+rVV10 is typically 20 to 30% too narrow, by our tests.", "With spin–orbit coupling a gap in r²SCAN+rVV10 is usually too narrow, so it needn't be nearer the real one than the gap without."], "caution": "Some of these results are doubtful; see the notes after them.", "structure": {"cell": {"a": 5.254, "c": 17.54}, "sites": [["Cs", "3a", 0, 0, 0], ["K", "3a", 0, 0, 0.4896], ["Pt", "3a", 0, 0, 0.7421], ["H", "3a", 0, 0, 0.6465], ["H", "3a", 0, 0, 0.8354]], "relaxed_in": "r²SCAN+rVV10", "starting_structure": "a calculated one from the Open Quantum Materials Database"}, "values": {"electron_mass_mₑ": 0.75, "electron_masses_by_direction_mₑ": {"in the ab plane": 0.82, "along c": 0.65}, "electron_density_of_states_mass_mₑ": 2.5, "effective_density_of_conduction_states_at_300_K_per_cm3": 9.7e+19, "conduction_bottom_at": "near k = (0.02, 0.38, 0.08)", "distance_to_the_next_conduction_band_eV": 1.72, "hole_mass_mₑ": 48, "hole_masses_by_direction_mₑ": {"in the ab plane": 33, "along c": "over 50"}, "hole_density_of_states_mass_mₑ": "over 50", "valence_top_at": "near k = (0.29, 0.3, 1.32)", "distance_to_the_next_valence_band_eV": 0.0}, "ground_state": {"method": "r²SCAN+rVV10", "program": "dft", "energy_above_hull_meV_per_atom": 44, "magnetic_order": "none"}, "notes_on_the_results": {"notes": ["Holes, whose edge lies at a point near k = (0.29, 0.3, 1.32): 33.2 mₑ in the ab plane and 490 along c, with a harmonic mean of 48.1. Their density-of-states mass, with all bands and valleys, is 56 mₑ. At the edge's own wavevector, the next band lies 0.07 eV lower. Among the states within 0.1 eV of the edge, that vertical distance falls to zero.", "HSE06 puts the valence top near k = (0.33, 0.33, 0), so the holes' masses may differ from these."]}, "run_times": {"this_property": ["r²SCAN+rVV10 single point with band energies, 2 runs (5 atoms, 108 k-points): 4 s (bands at 2 k-points) and 21 s (bands at 49 k-points) on 4 vCPUs (Intel Xeon).", "r²SCAN+rVV10 single point with band energies, 4 runs (5 atoms, 108 k-points): from 8 s (bands at 264 k-points) to 16 s (bands at 261 k-points) on 16 vCPUs (Intel Xeon), summing to 47 s.", "BoltzTraP2, band interpolation and Boltzmann transport (5 atoms, 6 bands, 534 irreducible k-points): 8 s on 4 vCPUs (Intel Xeon).", "Together these used 15 vCPU-minutes."]}}